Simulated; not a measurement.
{"formula": "TlScSnCl6", "space_group": "P312", "property": "spin–orbit splittings at the band edges", "method": {"name": "r²SCAN with spin–orbit coupling", "program": "dft", "known_error": "In our tests on 11 semiconductors with no atom heavier than tellurium, r²SCAN's split-off energies were typically 5% under the measured ones (in Carrier and Wei, arXiv:cond-mat/0403409), while its gaps are usually too narrow, and its spin splittings have had only one test against measurement (Sakano et al., arXiv:1205.3005)."}, "notes": ["The bands, and so the gap, were made self-consistent with spin–orbit coupling, with no atom moved.", "Coordinates of k are in the reciprocal axes of the conventional cell.", "The remaining notes are on the crystal's structure and ground state.", "The gap of a halide in r²SCAN+rVV10 is typically 25 to 35% too narrow, by our tests."], "values": {"r²SCAN_gap_without_the_coupling_eV": 3.15, "r²SCAN_gap_with_the_coupling_eV": 3.08, "valence_top_at": "Γ", "conduction_bottom_at": "near k = (0.19, 0.19, 0.46)", "valence_spin_splitting_meV": 0, "valence_spin_splitting_coefficient_α_eV_Å": 0.05, "conduction_spin_splitting_meV": 61}, "structure": {"cell": {"a": 7.027, "c": 6.415}, "sites": [["Tl", "1a", 0, 0, 0], ["Sc", "1d", "1/3", "2/3", 0.5], ["Sn", "1f", "2/3", "1/3", 0.5], ["Cl", "6l", 0.0346, 0.3887, 0.2731]], "relaxed_in": "r²SCAN+rVV10", "starting_structure": "a calculated one from the Alexandria database"}, "ground_state": {"method": "r²SCAN+rVV10", "program": "dft", "energy_above_hull_meV_per_atom": 43, "magnetic_order": "none"}, "notes_on_the_results": {"notes": ["Without the coupling, neither edge is a threefold level that lies clear of the other bands, so no split-off energy is given.", "Spins at the valence edge: the band's two branches lie within 1 meV of each other. Near Γ they part by 2αk, with a linear coefficient α of 0.05 eV Å in every direction. The spins point towards the point or away from it, in a radial pattern, one way where k lies along [0 0 1] and the other way where it lies across that. Their component along any one axis makes up at most 41% of their squared length, with each direction of k weighted by its splitting squared. Rashba's pattern makes up 0% of the spins' squared length, with the same weights.", "Spins at the conduction edge: the band's two branches lie 61 meV apart. The edge is a valley away from the k-points at which time reversal makes them meet, so it has no linear coefficient. Of such points the band comes nearest to the edge at A, 76 meV higher, near which its branches part by 2αk, with α of 0.33 eV Å along [0 0 1] and 0.20 across it."]}, "run_times": {"this_property": ["r²SCAN single point, 2 runs (9 atoms): 9 s (4×4×4 k-mesh) and 19 s (150 k-points) on 4 vCPUs (Intel Xeon).", "r²SCAN single point with band energies, 3 runs (9 atoms, 4×4×4 k-mesh): from 13 s (bands at 6 k-points) to 28 s (bands at 49 k-points) on 4 vCPUs (Intel Xeon), summing to 68 s.", "r²SCAN+SOC single point with band energies (9 atoms, 4×4×4 k-mesh, with a search for the band edges over many further k-points): 19 s on 16 vCPUs (Intel Xeon).", "Together these used 11 vCPU-minutes."]}}